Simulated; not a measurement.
{"formula": "MgCoGaO4", "space_group": "P4_122", "property": "phonon spectrum", "method": {"name": "harmonic phonons by finite displacements in r²SCAN+U", "program": "The DFT code for the forces and phonopy 4.13 for the interpolation, with our own scripts for the force constants and sums", "known_error": "In our tests of r²SCAN on insulators without moments, the highest optical frequency at Γ, without any longitudinal shift, was typically 1.3% from the measured one (91 crystals) and the entropy at 298 K 1.2% (62), with nine in ten within about 6 and 4%, but one soft polar mode was 30% too low."}, "notes": ["The force constants are from frozen waves at 6 distinct wavevectors, on a superlattice that is at least 11 Å across.", "The LO–TO splitting is from Born charges and ε∞ found by perturbation theory with r²SCAN+U.", "The optical frequencies at Γ are without the shift of the longitudinal modes.", "The sums over the modes are given whether or not the crystal survives to each temperature, and leave out anharmonicity and thermal expansion.", "An instability between the calculated wavevectors could be missed, as could a weak one to a uniform strain.", "The Debye temperature is that of a Debye spectrum with the same mean frequency, and can lie far from the usual one, which rests on the sound waves.", "The dispersion's lines are in the reciprocal axes of the conventional cell, and run from Γ up to the wave that doubles the primitive cell. A point with * is interpolated, which is least sure for the lowest branches, and can make a real mode imaginary. At ζ = 0 the longitudinal modes have their shift for that direction.", "The remaining notes are on the crystal's structure and ground state.", "In a compound of low-spin Fe, Co or Ni without moments, the gap in r²SCAN+U can be too wide as well as too narrow."], "values": {"has_imaginary_modes": false, "highest_frequency_cm-1": 761, "optical_frequencies_at_gamma_cm-1": [155, 161, 186, 187, 198, 207, 208, 210, 210, 212, 212, 224, 229, 229, 241, 241, 243, 294, 298, 298, 305, 308, 308, 337, 339, 349, 357, 379, 379, 388, 392, 397, 397, 406, 415, 430, 430, 440, 440, 464, 475, 476, 476, 476, 490, 493, 506, 508, 508, 511, 511, 515, 523, 523, 535, 539, 540, 544, 546, 546, 562, 570, 575, 586, 586, 628, 637, 644, 649, 649, 649, 652, 654, 654, 655, 709, 709, 712, 712, 715, 743], "highest_longitudinal_frequency_at_gamma_cm-1": 761, "frequencies_at_zone_boundary_cm-1": {"Z": [96, 96, 96, 96, 153, 153, 193, 193, 198, 198, 198, 198, 226, 226, 229, 229, 248, 248, 259, 259, 260, 260, 266, 266, 336, 336, 357, 357, 364, 364, 380, 380, 394, 394, 406, 406, 410, 410, 419, 419, 447, 447, 459, 459, 477, 477, 477, 477, 496, 496, 511, 511, 519, 519, 523, 523, 527, 527, 531, 531, 554, 554, 557, 557, 570, 570, 597, 597, 640, 640, 645, 645, 650, 650, 651, 651, 676, 676, 708, 708, 731, 731, 740, 740], "X": [112, 121, 128, 140, 168, 176, 185, 189, 190, 196, 202, 211, 212, 218, 220, 241, 244, 247, 254, 256, 258, 270, 299, 307, 322, 331, 355, 358, 361, 366, 377, 377, 390, 391, 391, 391, 413, 420, 434, 441, 442, 444, 454, 463, 468, 473, 478, 482, 483, 496, 501, 504, 507, 508, 516, 520, 531, 533, 534, 542, 544, 558, 559, 571, 579, 580, 586, 614, 636, 636, 638, 638, 645, 648, 650, 650, 669, 693, 707, 711, 713, 739, 741, 752], "R": [128, 128, 133, 133, 147, 147, 149, 149, 199, 199, 213, 213, 223, 223, 227, 227, 239, 239, 284, 284, 300, 300, 312, 312, 319, 319, 327, 327, 337, 337, 388, 388, 398, 398, 400, 400, 410, 410, 441, 441, 445, 445, 463, 463, 463, 463, 476, 476, 489, 489, 499, 499, 508, 508, 519, 519, 531, 531, 538, 538, 552, 552, 554, 554, 582, 582, 603, 603, 639, 639, 642, 642, 643, 643, 650, 650, 681, 681, 699, 699, 738, 738, 749, 749], "M": [146, 157, 157, 161, 176, 182, 182, 190, 194, 204, 204, 213, 217, 217, 218, 218, 275, 277, 282, 282, 295, 301, 301, 305, 312, 314, 314, 318, 326, 358, 358, 367, 383, 404, 404, 408, 412, 412, 431, 437, 452, 452, 454, 461, 480, 483, 483, 485, 492, 492, 499, 499, 516, 516, 518, 519, 524, 526, 528, 528, 558, 558, 562, 576, 589, 597, 597, 597, 628, 628, 633, 633, 646, 646, 646, 654, 674, 709, 709, 712, 714, 714, 714, 745], "A": [168, 168, 171, 171, 171, 171, 174, 174, 202, 202, 208, 208, 209, 209, 228, 228, 252, 252, 269, 269, 293, 293, 293, 293, 336, 336, 340, 340, 343, 343, 362, 362, 391, 391, 402, 402, 422, 422, 426, 426, 452, 452, 455, 455, 468, 468, 485, 485, 492, 492, 509, 509, 515, 515, 517, 517, 525, 525, 528, 528, 549, 549, 578, 578, 593, 593, 596, 596, 632, 632, 635, 635, 640, 640, 643, 643, 689, 689, 713, 713, 719, 719, 735, 735]}, "dispersion_cm-1": {"(ζ, 0, 0)": {"ζ = 0": [0, 0, 0, 155, 161, 186, 187, 198, 207, 208, 210, 211, 212, 212, 224, 229, 239, 241, 241, 243, 294, 298, 298, 305, 308, 310, 337, 339, 349, 357, 379, 379, 388, 392, 397, 400, 406, 415, 430, 431, 440, 443, 464, 475, 476, 476, 476, 490, 493, 506, 508, 508, 511, 512, 515, 523, 535, 539, 540, 544, 544, 546, 559, 562, 570, 575, 586, 613, 628, 637, 644, 649, 649, 650, 652, 654, 655, 702, 709, 712, 713, 715, 743, 761], "ζ = 1/4*": [58, 69, 116, 160, 166, 171, 180, 193, 197, 200, 201, 209, 217, 220, 225, 236, 238, 241, 247, 265, 269, 283, 288, 299, 324, 333, 344, 347, 349, 362, 377, 382, 388, 394, 399, 404, 413, 417, 420, 429, 441, 446, 457, 467, 475, 478, 479, 482, 489, 501, 503, 505, 508, 517, 517, 522, 525, 535, 537, 541, 546, 554, 563, 566, 572, 579, 584, 616, 631, 637, 638, 643, 647, 650, 651, 652, 660, 702, 708, 710, 714, 722, 744, 757], "ζ = 1/2": [112, 121, 128, 140, 168, 176, 185, 189, 190, 196, 202, 211, 212, 218, 220, 241, 244, 247, 254, 256, 258, 270, 299, 307, 322, 331, 355, 358, 361, 366, 377, 377, 390, 391, 391, 391, 413, 420, 434, 441, 442, 444, 454, 463, 468, 473, 478, 482, 483, 496, 501, 504, 507, 508, 516, 520, 531, 533, 534, 542, 544, 558, 559, 571, 579, 580, 586, 614, 636, 636, 638, 638, 645, 648, 650, 650, 669, 693, 707, 711, 713, 739, 741, 752]}, "(ζ, ζ, 0)": {"ζ = 0": [0, 0, 0, 155, 161, 186, 187, 198, 207, 208, 210, 211, 212, 212, 224, 229, 239, 241, 241, 243, 294, 298, 298, 305, 308, 310, 337, 339, 349, 357, 379, 379, 388, 392, 397, 400, 406, 415, 430, 431, 440, 443, 464, 475, 476, 476, 476, 490, 493, 506, 508, 508, 511, 512, 515, 523, 535, 539, 540, 544, 544, 546, 559, 562, 570, 575, 586, 613, 628, 637, 644, 649, 649, 650, 652, 654, 655, 702, 709, 712, 713, 715, 743, 761], "ζ = 1/4*": [94, 96, 154, 168, 170, 172, 175, 188, 196, 198, 203, 204, 213, 222, 226, 234, 247, 252, 256, 256, 265, 267, 314, 316, 319, 320, 331, 342, 346, 369, 377, 387, 389, 391, 400, 402, 411, 421, 425, 428, 443, 450, 454, 464, 470, 474, 480, 483, 493, 496, 505, 509, 511, 512, 515, 521, 526, 528, 537, 542, 548, 553, 566, 568, 574, 579, 591, 612, 633, 635, 638, 641, 641, 649, 650, 654, 665, 700, 710, 712, 714, 717, 742, 750], "ζ = 1/2": [146, 157, 157, 161, 176, 182, 182, 190, 194, 204, 204, 213, 217, 217, 218, 218, 275, 277, 282, 282, 295, 301, 301, 305, 312, 314, 314, 318, 326, 358, 358, 367, 383, 404, 404, 408, 412, 412, 431, 437, 452, 452, 454, 461, 480, 483, 483, 485, 492, 492, 499, 499, 516, 516, 518, 519, 524, 526, 528, 528, 558, 558, 562, 576, 589, 597, 597, 597, 628, 628, 633, 633, 646, 646, 646, 654, 674, 709, 709, 712, 714, 714, 714, 745]}, "(0, 0, ζ)": {"ζ = 0": [0, 0, 0, 155, 161, 186, 187, 199, 207, 208, 210, 210, 212, 212, 229, 229, 237, 241, 241, 243, 298, 298, 298, 305, 308, 308, 337, 339, 349, 357, 379, 379, 392, 392, 397, 397, 406, 416, 430, 430, 440, 440, 464, 476, 476, 476, 487, 490, 493, 508, 508, 511, 511, 515, 517, 523, 523, 535, 539, 540, 544, 546, 546, 570, 575, 586, 586, 599, 629, 637, 644, 649, 649, 649, 654, 654, 655, 709, 709, 713, 713, 715, 743, 747], "ζ = 1/4*": [49, 49, 78, 135, 138, 189, 190, 198, 202, 207, 207, 209, 211, 217, 230, 232, 241, 243, 245, 250, 258, 282, 286, 286, 323, 339, 342, 354, 357, 360, 369, 388, 390, 391, 402, 406, 407, 412, 421, 434, 435, 443, 459, 474, 475, 476, 483, 485, 492, 503, 506, 515, 515, 518, 520, 523, 524, 528, 537, 537, 549, 550, 550, 566, 573, 577, 593, 599, 633, 640, 646, 646, 649, 649, 652, 654, 661, 694, 705, 713, 720, 729, 739, 746], "ζ = 1/2": [96, 96, 96, 96, 153, 153, 193, 193, 198, 198, 198, 198, 226, 226, 229, 229, 248, 248, 259, 259, 260, 260, 266, 266, 336, 336, 357, 357, 364, 364, 380, 380, 394, 394, 406, 406, 410, 410, 419, 419, 447, 447, 459, 459, 477, 477, 477, 477, 496, 496, 511, 511, 519, 519, 523, 523, 527, 527, 531, 531, 554, 554, 557, 557, 570, 570, 597, 597, 640, 640, 645, 645, 650, 650, 651, 651, 676, 676, 708, 708, 731, 731, 740, 740]}}, "density_of_states": {"bin_width_cm-1": 40, "percent_of_modes": [0, 0, 1, 3, 7, 8, 5, 4, 5, 7, 6, 8, 9, 9, 5, 5, 7, 4, 4]}, "mean_frequency_cm-1": 434, "mean_frequency_by_element_cm-1": {"Mg": 374, "Co": 350, "Ga": 250, "O": 517}, "debye_temperature_of_the_mean_frequency_K": 833, "widest_gap_cm-1": 12, "branch_groups": [{"branches": 68, "range_cm-1": [0, 616], "kinetic_energy_percent": {"O": 49, "Mg": 17, "Co": 17, "Ga": 17}}, {"branches": 16, "range_cm-1": [628, 761], "kinetic_energy_percent": {"O": 91}}], "zero_point_energy_meV_per_atom": 80.8, "vibrational_free_energy_meV_per_atom": {"50 K": 81, "100 K": 80, "200 K": 75, "298 K": 65, "600 K": -2, "1000 K": -143}, "vibrational_entropy_J_per_K_mol_atoms": {"50 K": 0.3, "100 K": 2.0, "200 K": 7.6, "298 K": 13.5, "600 K": 27.7, "1000 K": 39.7}, "isochoric_heat_capacity_J_per_K_mol_atoms": {"50 K": 1.0, "100 K": 4.5, "200 K": 12.3, "298 K": 17.3, "600 K": 22.5, "1000 K": 24.0}, "isochoric_specific_heat_at_298_K_J_per_g_K": 0.558, "mean_on_site_force_constant_N_per_m": {"Mg": 221, "Co": 500, "Ga": 331, "O": 272}, "rms_displacement_along_one_axis_at_298_K_Å": {"Mg": 0.064, "Co": 0.049, "Ga": 0.057, "O": 0.063}, "rms_displacement_along_one_axis_at_0_K_Å": {"Mg": 0.046, "Co": 0.032, "Ga": 0.034, "O": 0.049}, "rms_displacement_by_axis_at_298_K_Å": {"Mg": {"c": 0.065, "perpendicular to c": 0.064}, "Co": {"c": 0.049, "perpendicular to c": 0.049}, "Ga": {"c": 0.057, "perpendicular to c": 0.056}, "O": {"c": 0.064, "perpendicular to c": 0.063}}}, "structure": {"cell": {"a": 5.767, "c": 8.107}, "sites": [["Mg", "4a", 0, 0.2508, 0], ["Co", "4b", 0.5, 0.252, 0], ["Ga", "4c", 0.2534, 0.2534, 0.375], ["O", "8d", 0.017, 0.2628, 0.7485], ["O", "8d", 0.2628, 0.4863, 0.9863]], "relaxed_in": "r²SCAN+U (U = 2.3 eV on Co)", "starting_structure": "a calculated one from the Open Quantum Materials Database"}, "ground_state": {"method": "r²SCAN+U", "program": "dft", "energy_above_hull_meV_per_atom": 0, "magnetic_order": "none"}, "notes_on_the_results": {"notes": ["The zone's boundary is listed only where a wave doubles the cell. The softest mode there has 37% of its kinetic energy on Ga, 27% on O, 25% on Co and 11% on Mg, and moves the atoms mostly perpendicular to c."]}, "run_times": {"this_property": ["r²SCAN+U single point (28 atoms, 64 k-points): 50 s on 4 vCPUs (Intel Xeon).", "r²SCAN+U single point, 100 runs: from 15 s (28 atoms, 64 k-points) to 82 s (56 atoms, 32 k-points) on 16 vCPUs, summing to 69 min.", "r²SCAN+U DFPT permittivity and Born charges with their ground state (28 atoms, 64 k-points, further k-points of its own for the field's response): 43 s on 16 vCPUs (Intel Xeon).", "phonopy, phonon spectrum and thermal properties from given force constants (28 atoms): 5 s on 4 vCPUs (AMD EPYC).", "phonopy, phonon density of states from given force constants (28 atoms): 2 s on 4 vCPUs (AMD EPYC).", "phonopy, phonon dispersion from given force constants (28 atoms): 2 s on 4 vCPUs (AMD EPYC).", "Together these used 19 vCPU-hours."]}}